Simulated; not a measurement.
{"formula": "Ag2HgSnBr6", "space_group": "R3", "property": "relaxed structure and formation energy", "method": {"name": "r²SCAN+rVV10", "program": "dft"}, "notes": ["A learned potential took the relaxation's first steps, and DFT finished it. No distortion of lower symmetry was looked for, except any that an order of spins or orbitals brings, so the crystal may be unstable against one.", "The values with spin–orbit coupling rest on a further run, with no atom moved. All the others leave it out.", "The hull is built from a list of measured and predicted phases of these elements, in the same method. Most of those were relaxed by a learned potential and then loosely by DFT, which in a few left the potential's cell as it was.", "In our tests the cohesive energies of 22 transition metals missed by 0.4 eV per atom on average, and a compound carries its elements' errors in proportion.", "A label such as Ag1 counts that element's sites, in the structure's order.", "Our list of phases has no other structure of this formula, so none was compared.", "r²SCAN+rVV10 puts Cu's and Ag's filled d levels too high, so such a compound's gap is typically 1 to 2 eV too narrow, and can close."], "structure": {"cell": {"a": 7.136, "c": 19.735}, "sites": [["Ag", "3a", 0, 0, 0], ["Ag", "3a", 0, 0, 0.4969], ["Hg", "3a", 0, 0, 0.6895], ["Sn", "3a", 0, 0, 0.1886], ["Br", "9b", 0.0027, 0.3268, 0.0899], ["Br", "9b", 0.0113, 0.6958, 0.5943]], "relaxed_in": "r²SCAN+rVV10", "before_relaxation": {"source": "a calculated one from the Alexandria database", "space_group": "R3", "cell": {"a": 7.302, "c": 19.912}, "sites": [["Ag", "3a", 0, 0, 0], ["Ag", "3a", 0, 0, 0.4984], ["Hg", "3a", 0, 0, 0.6968], ["Sn", "3a", 0, 0, 0.1949], ["Br", "9b", 0.0012, 0.3199, 0.0956], ["Br", "9b", 0.0087, 0.6985, 0.5993]]}}, "values": {"formation_energy_eV_per_atom": -0.545, "energy_above_hull_meV_per_atom": 46, "cohesive_energy_eV_per_atom": 2.49, "band_gap_eV": 1.39, "gap_is_direct": false, "least_direct_gap_eV": 1.74, "density_g_per_cm3": 5.81, "volume_Å3_per_atom": 29.01, "magnetic_order": "none", "formation_energy_with_spin_orbit_eV_per_atom": -0.536, "band_gap_with_spin_orbit_eV": 1.37, "least_direct_gap_with_spin_orbit_eV": 1.7, "dimensions_of_bonding": 3, "is_polar": true, "nearest_neighbours_Å": {"Hg–Br": 2.76, "Ag–Br": 2.8, "Sn–Br": 2.9}, "neighbours": {"Ag1": "6 Br (3 at 2.80 and 3 at 2.92 Å) [AgBr₆ octahedron, angles 86 to 96°]", "Ag2": "6 Br (3 at 2.80 and 3 at 2.93 Å) [AgBr₆ octahedron, angles 82 to 95°]", "Hg": "6 Br (3 at 2.76 and 3 at 2.90 Å) [HgBr₆ octahedron, angles 83 to 99°]", "Sn": "6 Br (3 at 2.90 and 3 at 3.03 Å) [SnBr₆ octahedron, angles 83 to 98°]", "Br1": "1 Hg at 2.76 Å, 2 Ag at 2.80 and 2.92 Å and 1 Sn at 3.03 Å", "Br2": "2 Ag at 2.80 and 2.93 Å, 1 Sn at 2.90 Å and 1 Hg at 2.90 Å"}, "shortest_distances_of_other_pairs_Å": {"Ag–Sn": 3.72, "Ag–Hg": 3.8}, "lowest_mixture_of_other_formulas": [{"formula": "Ag2SnBr6", "space_group": "R-3", "share_of_atoms": 0.45, "formation_energy_eV_per_atom": -0.624, "structure_is_from": "our own calculations"}, {"formula": "AgBr", "space_group": "Fm-3m", "share_of_atoms": 0.2, "formation_energy_eV_per_atom": -0.436, "structure_is_from": "the Materials Project"}, {"formula": "HgBr", "space_group": "I4/mmm", "share_of_atoms": 0.2, "formation_energy_eV_per_atom": -0.492, "structure_is_from": "the Materials Project"}, {"formula": "SnBr2", "space_group": "Pnma", "share_of_atoms": 0.15, "formation_energy_eV_per_atom": -0.832, "structure_is_from": "the Materials Project"}], "energy_above_that_mixture_meV_per_atom": 46}, "notes_on_the_results": {"notes": ["Through its 6 Br, Ag1 shares a face with 1 Sn, edges with 3 Hg, and corners with 6 Ag (Ag–Br–Ag 132 to 136°) and 3 Sn. Through its 6 Br, Ag2 shares a face with 1 Hg, edges with 3 Sn, and corners with 6 Ag (Ag–Br–Ag 132 to 136°) and 3 Hg. Through its 6 Br, Hg shares a face with 1 Ag, edges with 3 Ag, and corners with 3 Ag and 6 Sn. Through its 6 Br, Sn shares a face with 1 Ag, edges with 3 Ag, and corners with 3 Ag and 6 Hg.", "The formation energy is relative to fcc Ag, solid Hg, grey Sn and solid Br₂.", "No moments survive from a start with parallel spins.", "The band gap is indirect, from the zone-boundary point k = (0, 0.5, 1) to the zone-boundary point k = (0.5, 0, 0.5). The least direct gap lies at a point near k = (0.5, −0.22, 0.56). Here k is in the reciprocal axes of the conventional cell."], "on_the_method": {"known_error": "On compounds with a large volume per atom in our tests, it missed measured formation enthalpies by 0.06 eV per atom and volumes by 1.7% on average. Its competing phases and elements may have used any of our builds. Put on one zero, their energies agreed within 0.13 meV per atom in nine of ten, but about one magnetic run in fifty ended in another state."}}, "run_times": {"relaxation_and_ground_state": ["The learned potential PET-MAD, first guess at the structure, which DFT may not use (10 atoms): 16 s on 4 vCPUs (Intel Xeon).", "r²SCAN+rVV10 single point, 3 runs (10 atoms): from 11 s (25 k-points) to 31 s (162 k-points) on 4 vCPUs (Intel Xeon), summing to 67 s.", "r²SCAN+rVV10 relaxation (10 atoms, 50 k-points, 6 steps): 14 s on 16 vCPUs (Intel Xeon).", "r²SCAN+rVV10 single point with band energies (10 atoms, 50 k-points, bands at 41 k-points): 19 s on 16 vCPUs (Intel Xeon).", "r²SCAN+rVV10 single point with band energies, 2 runs (10 atoms, 50 k-points): 17 s (bands at 15 k-points) and 25 s (bands at 32 k-points) on 4 vCPUs (Intel Xeon).", "r²SCAN+rVV10+SOC single point with band energies (10 atoms, 25 k-points, bands at 9 k-points): 15 s on 16 vCPUs (Intel Xeon).", "Together these used 21 vCPU-minutes."]}}